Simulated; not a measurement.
{"formula": "Be4Si2O7(OH)2", "space_group": "Cmc2_1", "property": "orbital make-up of the electronic states", "method": {"name": "r²SCAN, with Löwdin's projections of the states", "program": "our DFT code", "known_error": "In our tests on 61 crystals, our DFT code and VASP agreed within 0.05 eV on a centre and 1 point on a share nine times in ten, but another choice of orbitals often changes a share by 10 to 60% of itself, and typically moves a centre by 0.1 eV, or by 0.3 for an early metal's d and 0.7 for a metal's p."}, "notes": ["Our DFT code projects the states on free atoms' orbitals, made orthogonal by Löwdin's method, and our own script averages over energy, so counts and shares are approximate.", "A shell's centre is the mean energy of the middle 80% of its filled states, over all its element's atoms, and its marks are the means around their 10% and 90% points. Its count includes its share of the bonds, so a formally empty shell has one too.", "What a shell has below the lowest energy that is counted, as in the 2s bands of N, O and F, is left out, so its count can be short.", "Energies are from the valence-band top, and states are counted down to −12 eV. A shell may have gaps between its marks, so its centre is a mean and needn't be a level. Weight in a distant band can pull a mark far out, and the centre too.", "The shares of the highest filled and the lowest empty state are means over any states that are degenerate with them. Those within 0.3 eV can differ, since a flatter band nearby can outweigh that state.", "The remaining notes are on the crystal's structure and ground state.", "The gap in r²SCAN is typically 20 to 30% too narrow, by our tests."], "caution": "Some of these results are doubtful; see the notes after them.", "values": {"filled_shells": {"H 1s": {"electrons_per_atom": 0.3, "centre_eV": -5.21, "lower_mark_eV": -5.7, "upper_mark_eV": -3.3}, "Si 3p": {"electrons_per_atom": 0.9, "centre_eV": -4.25, "lower_mark_eV": -5.9, "upper_mark_eV": -1.9}, "O 2p": {"electrons_per_atom": 5.1, "centre_eV": -2.69, "lower_mark_eV": -5.7, "upper_mark_eV": -0.4}}, "shares_within_0.3_eV_of_the_valence_band_top_percent": {"O 2p": 97, "the rest": 2}, "shares_within_0.3_eV_of_the_conduction_band_bottom_percent": {"H 1s": 16, "O 2p": 5, "Si 3p": 1, "the rest": 78}, "shares_of_the_highest_filled_state_percent": {"O 2p": 98, "the rest": 2}, "shares_of_the_lowest_empty_state_percent": {"H 1s": 18, "O 2p": 3, "the rest": 79}}, "structure": {"cell": {"a": 8.703, "b": 15.224, "c": 4.564}, "sites": [["Be", "8b", 0.1723, 0.0528, 0], ["Be", "8b", 0.1737, 0.2797, 0.4949], ["H", "4a", 0, 0.1336, 0.7932], ["H", "4a", 0, 0.1997, 0.2804], ["Si", "8b", 0.1749, 0.3859, 0.9966], ["O", "4a", 0, 0.089, 0.9438], ["O", "4a", 0, 0.2439, 0.433], ["O", "4a", 0, 0.4159, 0.9345], ["O", "8b", 0.2065, 0.2905, 0.8448], ["O", "8b", 0.2085, 0.0429, 0.3499], ["O", "8b", 0.2098, 0.3757, 0.345]], "relaxed_in": "r²SCAN", "starting_structure": "a measured one from the Crystallography Open Database"}, "ground_state": {"method": "r²SCAN", "program": "our DFT code", "energy_above_hull_meV_per_atom": 0, "magnetic_order": "none"}, "notes_on_the_results": {"notes": ["The rest of the states lies in shells that aren't named, such as most elements' outer s, or in no orbital, as between the atoms. At the conduction-band bottom it is so large that the named shells are a poor description."]}, "run_times": {"this_property": ["Our DFT code, r²SCAN single point with density of states (34 atoms, 96 k-points, 768-point k-mesh for the density of states): 60 s on 16 vCPUs (AMD EPYC)."]}}